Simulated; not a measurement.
{"formula": "Ba3Pd6Sb2As", "space_group": "P-3m1", "property": "plasma frequency and Fermi velocity", "method": {"name": "r²SCAN+rVV10", "program": "The DFT code and BoltzTraP2 26.3.1", "known_error": "In our tests on 28 metals, its plasma frequencies missed the measured ones by 13% in the median and were mostly too high, most of all in the magnets Fe and FeSn, at 1.7 and 2.6 times the measured."}, "notes": ["BoltzTraP2 interpolated the bands from 210 irreducible k-points. The sums over the Fermi surface are at 300 K, without spin–orbit coupling. The plasma frequency is Drude's, unscreened. All electrons are taken to have one mean free path λ, which isn't calculated. Correlations that make electrons heavier are left out."], "structure": {"cell": {"a": 6.532, "c": 8.345}, "sites": [["Ba", "1a", 0, 0, 0], ["Ba", "2d", "1/3", "2/3", 0.2854], ["Pd", "6i", 0.1899, 0.8101, 0.6252], ["Sb", "2d", "1/3", "2/3", 0.8739], ["As", "1b", 0, 0, 0.5]], "relaxed_in": "r²SCAN+rVV10", "starting_structure": "a calculated one from the Alexandria database"}, "values": {"plasma_frequency_eV": 2.24, "rms_fermi_velocity_1e5_m_per_s": 3.15, "resistivity_times_mean_free_path_1e-16_ohm_m2": 32.4, "lowest_plasma_frequency_eV": 1.71, "highest_plasma_frequency_eV": 2.46, "resistivity_times_mean_free_path_along_best_axis_1e-16_ohm_m2": 27.6, "resistivity_times_mean_free_path_along_worst_axis_1e-16_ohm_m2": 49.9}, "ground_state": {"method": "r²SCAN+rVV10", "program": "dft", "energy_above_hull_meV_per_atom": 79, "magnetic_order": "none"}, "notes_on_the_results": {"notes": ["The plasma frequency is 2.46 eV in the ab plane and 1.71 along c, with a root mean square of 2.24. On their own k-mesh, these sums have 0.50 states per eV and atom at the Fermi level.", "The resistivity times λ is 27.6 × 10⁻¹⁶ Ω m² in the ab plane and 49.9 along c, with a harmonic mean of 32.4."]}, "run_times": {"this_property": ["r²SCAN+rVV10 single point with band energies, 5 runs (12 atoms, 144 k-points): from 8 s (bands at 38 k-points) to 40 s (bands at 320 k-points) on 16 vCPUs, summing to 1.9 min.", "BoltzTraP2, band interpolation and Boltzmann transport, 3 runs (12 atoms, 5 bands): from 3 s (94 irreducible k-points) to 4 s (210 irreducible k-points) on 4 vCPUs (AMD EPYC), summing to 11 s.", "Together these used 32 vCPU-minutes."]}}